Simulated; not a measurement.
{"formula": "Cs3CoO3", "space_group": "Cmcm", "property": "effective masses", "method": {"name": "r²SCAN+U+rVV10 without spin–orbit coupling or phonons, as the bare bands' conductivity masses, averaged over each edge's carriers at 300 K", "program": "The DFT code and BoltzTraP2 26.3.1"}, "notes": ["A carrier's mass is the harmonic mean over directions.", "The distance to the next band is the least at one k-point, among the states within 0.1 eV of the edge.", "The masses are averaged over magnetic domains.", "The moments are held in their order, which a real crystal may have lost at 300 K. Another order, even of nearly the same energy, can halve or double a heavy mass.", "Values are capped at 50 mₑ. A heavier mass is only rough, and the interpolation's noise can make it far too light.", "These masses can depend strongly on the U, and with the same U two codes differed by a quarter in one of our tests. Real carriers in such a crystal may hop as small polarons, which are left out.", "The remaining notes are on the crystal's structure and ground state.", "In our tests on oxides, the gap in r²SCAN with a U missed measured ones by 0.5 eV on average, and was about as often too wide as too narrow.", "r²SCAN+U+rVV10 can choose the wrong magnetic order, or give one to a crystal that really has none."], "caution": "Some of these results are doubtful; see the notes after them.", "values": {"electron_mass_mₑ": "over 50", "electron_masses_by_direction_mₑ": {"along c": "over 50", "along a": "over 50", "along b": "over 50"}, "electron_density_of_states_mass_mₑ": 19, "effective_density_of_conduction_states_at_300_K_per_cm3": 2e+21, "distance_to_the_next_conduction_band_of_its_spin_eV": 0.0, "hole_mass_mₑ": 39, "hole_masses_by_direction_mₑ": {"along b": 20, "along a": 44, "along c": "over 50"}, "hole_density_of_states_mass_mₑ": 15, "effective_density_of_valence_states_at_300_K_per_cm3": 1.5e+21, "distance_to_the_next_valence_band_of_its_spin_eV": 0.02}, "structure": {"cell": {"a": 9.56, "b": 11.838, "c": 6.058}, "sites": [["Cs", "4c", 0, 0.1073, 0.25], ["Cs", "8g", 0.2002, 0.3871, 0.25], ["Co", "4c", 0, 0.7089, 0.25], ["O", "4c", 0, 0.8605, 0.25], ["O", "8g", 0.1653, 0.6424, 0.25]], "relaxed_in": "r²SCAN+U+rVV10 (U = 2.3 eV on Co)", "starting_structure": "a calculated one from the Alexandria database"}, "ground_state": {"method": "r²SCAN+U+rVV10", "program": "dft", "energy_above_hull_meV_per_atom": 0, "magnetic_order": "antiferromagnetic"}, "notes_on_the_results": {"notes": ["Electrons: 60 mₑ along c, 73 along a and 75 along b, with a harmonic mean of 69. Their density-of-states mass, with all bands and valleys, is 18.8 mₑ. At the edge's own wavevector, the next band of its spin lies 0.05 eV higher. Among the states within 0.1 eV of the edge, that vertical distance falls to zero.", "Holes: 20.4 mₑ along b, 43.5 along a and 240 along c, with a harmonic mean of 39.4. Their density-of-states mass, with all bands and valleys, is 15.1 mₑ. At the edge's own wavevector, the next band of its spin lies 0.04 eV lower. Among the states within 0.1 eV of the edge, that vertical distance falls to about 0.02 eV.", "The magnetic cell is twice as large as the crystal's primitive cell. That folds the bands, so the next band can be the same one, brought from another wavevector.", "A check of the slopes at some points suggests that the interpolation makes the electrons about 8% too heavy.", "The remaining notes are on the crystal's structure and ground state.", "The crystal's relaxation began in space group P2_1/m with 14 atoms in the primitive cell, and ended within 0.03 Å of the higher symmetry of space group Cmcm."], "on_the_method": {"known_error": "We have no test on magnets or on bands as narrow as its electrons' and holes', whose masses depend strongly on the functional and the U, and whose real carriers often hop as small polarons."}}, "run_times": {"this_property": ["r²SCAN+U+rVV10 single point with band energies, 4 runs (28 atoms, 60 k-points, spin-polarised): from 85 s (bands at 46 k-points) to 4.5 min (bands at 320 k-points) on 16 vCPUs (Intel Xeon), summing to 13 min.", "BoltzTraP2, band interpolation and Boltzmann transport (28 atoms, 20 bands, 97 irreducible k-points): 5 s on 4 vCPUs (Intel Xeon).", "Together these used 3.4 vCPU-hours."]}}